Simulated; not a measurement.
{"material": "amorphous Ti₀.₇Y₀.₃O₁.₈₅ on GaN", "family": "amorphous insulators on GaN and silicon carbide", "design": {"channel": "GaN", "host": "Ti", "guest": "Y", "share": 0.3, "nitrogen": 0}, "what": "one cell of amorphous Ti₀.₇Y₀.₃O₁.₈₅", "formula": "Ti24Y10O63", "method": "Quenched from the melt with the learned potential PET-MAD, which also gave the vibrations, and relaxed with its cell in r²SCAN (our DFT code). The gap with vibrations is from one snapshot, so its difference from the gap at rest is noisy. A gap is at Γ. It passes over one filled level for every 20 anions, and up to as many empty ones that are spread over fewer than ten atoms. The number of empty levels that are passed over is 2 in r²SCAN, 1 in HSE06, and in dielectric-dependent PBE0 1 at rest and 3 in the snapshot. So those four gaps may not all end on the same level. With 1 empty level passed over in each, and the same filled ones, the gaps would be 3.45, 4.68, 5.23 and 4.72 eV. Our DFT code is version 0.2.0, and VASP is version 6.6.1, in our patched build r10. PET-MAD gives forces in two ways, as the gradient of its energy and by a quicker direct prediction, which needn't agree with it. This cell was quenched with the gradient, and the glasses in the method's own check against measurements with the direct forces. The optical permittivity is from r²SCAN in VASP.", "check_against_measurements": {"summary": "Barriers for holes were compared with 18 photoemission values from three groups, mostly of simple oxides on GaN. A change of insulator within one group's values was 0.63 eV off, against 1.03 eV for predicting no change, but among the metal oxides alone it was hardly better than predicting no change. Barriers for electrons failed the same check (1.6 eV off, no better than no change), and oxynitrides, the interface's own dipole and the other properties are unchecked.", "properties": {"barrier for holes": {"bar": "missed, with an error in a change of 0.63 eV, where 0.5 was allowed and predicting no change gives 1.03", "least_change_taken_as_resolved": "0.65 eV"}}, "failed": {"barrier for electrons": "an error in a change of 1.63 eV, against a bar of 0.50 and 1.60 for predicting no change"}}, "known_limit": "Against 12 measured cases on GaN and SiC, ten of this method's conduction edges were within about 0.8 eV, as often high as low. MgO's was about 3 eV too low, and that of an oxide of Al and Ti 1.5 eV too high. So a change in the barrier for electrons between insulators was no better than predicting none.", "caveats": ["By our own rule, a cell is partly crystallised if its cations' strongest Bragg peak is over half a perfect crystal's. Glassy ones have 0.15 to 0.4 of it, and some lie between.", "The hybrid's gaps of these glasses can miss those of real films by about 2 eV either way. Silica's is 9.9 eV against a measured 8.9 (Afanas'ev and Stesmans, 2000), and MgO's barriers on GaN are 2.3 eV for holes and 0.1 for electrons, against a measured 1.2 and 2.8 (Supardan and colleagues, 2019)."], "quench_ps": 13.8, "partly_crystallised": false, "density_g_cm3": 3.993, "optical_permittivity_zz": 4.396, "gap_ev": {"r2scan": 3.514, "hse06": 4.682, "dielectric_dependent_pbe0": 5.229, "dielectric_dependent_pbe0_with_vibrations": 4.853}, "cations": {"Ti": {"anions_around": 5.542, "median_bond_angstrom": 1.933}, "Y": {"anions_around": 7.0, "median_bond_angstrom": 2.338}}, "largest_force_left_ev_angstrom": 0.031, "structure_from_learned_potential": {"lattice_angstrom": [[10.895, 0.0, 0.0], [0.0, 10.895, 0.0], [0.0, 0.0, 10.895]], "sites_fractional": [["O", 0.7127, 0.8023, 0.3096], ["Y", 0.2632, 0.4463, 0.4576], ["O", 0.3246, 0.3159, 0.275], ["O", 0.9818, 0.5725, 0.1844], ["Ti", 0.43, 0.5446, 0.6819], ["Y", 0.0448, 0.6176, 0.6425], ["O", 0.4856, 0.1057, 0.2599], ["Ti", 0.4298, 0.4411, 0.2288], ["O", 0.3265, 0.9106, 0.659], ["O", 0.9027, 0.1429, 0.8995], ["Ti", 0.1648, 0.7015, 0.948], ["O", 0.6226, 0.5031, 0.9079], ["O", 0.7088, 0.0273, 0.1794], ["O", 0.4045, 0.69, 0.5214], ["O", 0.7046, 0.0255, 0.9043], ["Ti", 0.2308, 0.8944, 0.1445], ["Ti", 0.0465, 0.3241, 0.5806], ["Ti", 0.65, 0.2053, 0.2361], ["O", 0.6052, 0.5691, 0.6334], ["Ti", 0.7312, 0.8322, 0.8908], ["O", 0.165, 0.7234, 0.78], ["O", 0.4372, 0.1371, 0.5769], ["O", 0.4989, 0.8914, 0.3908], ["Ti", 0.7569, 0.6834, 0.6176], ["O", 0.3748, 0.2177, 0.0409], ["O", 0.0089, 0.6618, 0.9752], ["O", 0.2975, 0.7485, 0.0461], ["O", 0.0532, 0.4847, 0.4822], ["O", 0.2633, 0.5435, 0.6351], ["Y", 0.5505, 0.9048, 0.1817], ["O", 0.0992, 0.0055, 0.7912], ["O", 0.088, 0.9953, 0.5292], ["Ti", 0.2959, 0.7581, 0.6549], ["O", 0.457, 0.3984, 0.5543], ["O", 0.8399, 0.8171, 0.0842], ["O", 0.3138, 0.2245, 0.7684], ["O", 0.6963, 0.7997, 0.7298], ["O", 0.878, 0.0445, 0.4127], ["O", 0.4204, 0.4752, 0.0715], ["Y", 0.4818, 0.6492, 0.9808], ["Ti", 0.4506, 0.2656, 0.6858], ["Ti", 0.7363, 0.1634, 0.789], ["Ti", 0.6174, 0.4659, 0.4995], ["O", 0.7274, 0.3477, 0.5094], ["O", 0.8996, 0.894, 0.8465], ["O", 0.1847, 0.0853, 0.1796], ["Y", 0.0228, 0.1615, 0.2728], ["O", 0.5348, 0.5416, 0.3634], ["Ti", 0.4012, 0.7026, 0.3538], ["Y", 0.2324, 0.0898, 0.6396], ["O", 0.1134, 0.8789, 0.016], ["O", 0.5131, 0.7039, 0.2101], ["O", 0.6364, 0.1311, 0.4164], ["O", 0.8041, 0.25, 0.2931], ["O", 0.9539, 0.2687, 0.4527], ["O", 0.8982, 0.768, 0.5772], ["O", 0.1898, 0.5268, 0.9915], ["Ti", 0.0437, 0.4611, 0.0649], ["Ti", 0.8669, 0.6588, 0.0681], ["O", 0.1957, 0.2742, 0.5339], ["O", 0.4114, 0.6791, 0.7825], ["O", 0.0212, 0.2019, 0.6974], ["Ti", 0.6658, 0.6474, 0.296], ["O", 0.0321, 0.4269, 0.727], ["O", 0.3691, 0.9721, 0.112], ["O", 0.2932, 0.0268, 0.4199], ["O", 0.5945, 0.8173, 0.9896], ["Ti", 0.7866, 0.0973, 0.0404], ["Y", 0.9022, 0.4447, 0.3305], ["O", 0.9383, 0.0571, 0.1167], ["O", 0.7843, 0.1048, 0.64], ["O", 0.0965, 0.3101, 0.9539], ["O", 0.4321, 0.4236, 0.7907], ["O", 0.7074, 0.2336, 0.0694], ["Y", 0.2986, 0.3576, 0.9295], ["O", 0.3157, 0.5629, 0.3039], ["Ti", 0.7862, 0.1769, 0.4663], ["O", 0.8978, 0.4497, 0.9726], ["Y", 0.8699, 0.9105, 0.2616], ["O", 0.0338, 0.3485, 0.1992], ["O", 0.5839, 0.2153, 0.7709], ["O", 0.5708, 0.3453, 0.2497], ["O", 0.7501, 0.5893, 0.4454], ["Ti", 0.3373, 0.1551, 0.1788], ["Ti", 0.7687, 0.4918, 0.857], ["Y", 0.9341, 0.9605, 0.6446], ["Ti", 0.174, 0.8963, 0.4231], ["O", 0.2853, 0.8112, 0.2953], ["Ti", 0.013, 0.987, 0.9241], ["O", 0.8382, 0.5749, 0.707], ["O", 0.0743, 0.9039, 0.29], ["O", 0.8019, 0.3256, 0.7943], ["O", 0.7789, 0.6654, 0.9201], ["Ti", 0.9802, 0.2998, 0.8354], ["O", 0.7529, 0.5705, 0.1827], ["Ti", 0.465, 0.0454, 0.4265], ["O", 0.1668, 0.7585, 0.5299]]}, "structure_after_r2scan": {"lattice_angstrom": [[11.645, 0.032, 0.214], [0.032, 10.384, 0.156], [0.214, 0.156, 10.481]], "sites_fractional": [["O", 0.689, 0.8044, 0.3113], ["Y", 0.2883, 0.4429, 0.4573], ["O", 0.3517, 0.321, 0.287], ["O", 0.9986, 0.5942, 0.1675], ["Ti", 0.4402, 0.5312, 0.6757], ["Y", 0.018, 0.635, 0.6785], ["O", 0.5045, 0.1172, 0.249], ["Ti", 0.4407, 0.4446, 0.2039], ["O", 0.3117, 0.899, 0.613], ["O", 0.9562, 0.1021, 0.9277], ["Ti", 0.1741, 0.7048, 0.9552], ["O", 0.6328, 0.51, 0.9159], ["O", 0.7154, 0.0403, 0.1816], ["O", 0.389, 0.6622, 0.504], ["O", 0.7349, 0.0444, 0.9163], ["Ti", 0.2515, 0.9049, 0.1297], ["Ti", 0.0303, 0.3477, 0.571], ["Ti", 0.6591, 0.2232, 0.2348], ["O", 0.5994, 0.5676, 0.6132], ["Ti", 0.7325, 0.8447, 0.8735], ["O", 0.1872, 0.705, 0.7843], ["O", 0.4542, 0.1111, 0.5899], ["O", 0.4754, 0.8818, 0.3698], ["Ti", 0.7493, 0.6776, 0.6089], ["O", 0.3246, 0.2318, 0.0584], ["O", 0.0101, 0.7197, 0.9229], ["O", 0.3106, 0.7548, 0.0267], ["O", 0.0247, 0.5127, 0.4959], ["O", 0.2818, 0.5118, 0.6556], ["Y", 0.5642, 0.9178, 0.1675], ["O", 0.0939, 0.9635, 0.7569], ["O", 0.1007, 0.0066, 0.4837], ["Ti", 0.2937, 0.7375, 0.6452], ["O", 0.4628, 0.3818, 0.5489], ["O", 0.866, 0.8497, 0.0809], ["O", 0.3094, 0.2267, 0.7487], ["O", 0.6821, 0.7938, 0.7222], ["O", 0.8753, 0.06, 0.4325], ["O", 0.403, 0.4899, 0.0458], ["Y", 0.4875, 0.6625, 0.9595], ["Ti", 0.4595, 0.2471, 0.6959], ["Ti", 0.7126, 0.1716, 0.7948], ["Ti", 0.6231, 0.4393, 0.4951], ["O", 0.6777, 0.3075, 0.6019], ["O", 0.8847, 0.8887, 0.8068], ["O", 0.1936, 0.0574, 0.2098], ["Y", 0.0426, 0.1563, 0.3234], ["O", 0.5477, 0.5122, 0.3473], ["Ti", 0.3997, 0.7151, 0.3356], ["Y", 0.2383, 0.0918, 0.6078], ["O", 0.1302, 0.883, 0.0192], ["O", 0.5163, 0.6972, 0.1948], ["O", 0.6432, 0.1157, 0.4162], ["O", 0.7274, 0.3321, 0.3582], ["O", 0.9181, 0.2939, 0.4666], ["O", 0.8803, 0.7705, 0.5681], ["O", 0.1726, 0.5308, 0.0011], ["Ti", 0.0398, 0.4437, 0.0713], ["Ti", 0.8951, 0.682, 0.0545], ["O", 0.1619, 0.2826, 0.4941], ["O", 0.4177, 0.6836, 0.7629], ["O", 0.0161, 0.1906, 0.6878], ["Ti", 0.6623, 0.639, 0.2844], ["O", 0.0227, 0.4256, 0.7342], ["O", 0.3858, 0.9832, 0.1093], ["O", 0.3258, 0.0904, 0.4001], ["O", 0.601, 0.8322, 0.9787], ["Ti", 0.8334, 0.1036, 0.0658], ["Y", 0.9025, 0.48, 0.3339], ["O", 0.9415, 0.0696, 0.1833], ["O", 0.7758, 0.094, 0.6535], ["O", 0.0918, 0.3095, 0.9514], ["O", 0.4521, 0.4115, 0.7985], ["O", 0.7815, 0.2572, 0.1099], ["Y", 0.2865, 0.3698, 0.9142], ["O", 0.3289, 0.5659, 0.2892], ["Ti", 0.7629, 0.189, 0.4905], ["O", 0.9077, 0.476, 0.9839], ["Y", 0.8506, 0.9085, 0.2924], ["O", 0.0235, 0.3474, 0.2203], ["O", 0.5602, 0.1824, 0.8109], ["O", 0.5689, 0.3414, 0.167], ["O", 0.7465, 0.5774, 0.4405], ["Ti", 0.3416, 0.1498, 0.2029], ["Ti", 0.7745, 0.4948, 0.8771], ["Y", 0.9391, 0.9822, 0.6216], ["Ti", 0.1401, 0.8498, 0.4111], ["O", 0.2647, 0.813, 0.2918], ["Ti", 0.0134, 0.9308, 0.8985], ["O", 0.823, 0.5638, 0.7101], ["O", 0.0187, 0.8209, 0.3292], ["O", 0.8135, 0.3066, 0.8361], ["O", 0.7862, 0.6791, 0.926], ["Ti", 0.9818, 0.2728, 0.8374], ["O", 0.7782, 0.5916, 0.1825], ["Ti", 0.4731, 0.049, 0.4231], ["O", 0.1495, 0.7317, 0.5427]]}, "run_times": ["r²SCAN and HSE06 on the channel's crystal in our DFT code (4 atoms): 11 s on 16 vCPUs (Intel Xeon).", "melt and quench of the insulator on the channel with PET-MAD, 10 runs (291 atoms): 898 to 1,803 s each on 16 vCPUs (AMD EPYC, Intel Xeon).", "r²SCAN relaxation of the stack in our DFT code, 10 runs (381 atoms): 363 to 919 s each on 16 vCPUs (AMD EPYC, Intel Xeon).", "melt, quench and vibrations of the glass with PET-MAD, on its energy's gradient, 6 runs (97 atoms): 3,360 to 3,659 s each on 4 vCPUs (AMD EPYC).", "r²SCAN relaxation of the glass in our DFT code, 6 runs (97 atoms): 145 to 357 s each on 16 vCPUs (AMD EPYC).", "levels of the glass in our DFT code, once with HSE06 and twice with dielectric-dependent PBE0, 6 runs (97 atoms): 196 to 452 s each on 16 vCPUs (AMD EPYC, Intel Xeon)."]}